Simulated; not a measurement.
{"formula": "CaMgCu2", "space_group": "R-3m", "property": "plasma frequency and Fermi velocity", "method": {"name": "r²SCAN", "program": "The DFT code and BoltzTraP2 26.3.1", "known_error": "In our tests on 28 metals, its plasma frequencies missed the measured ones by 13% in the median and were mostly too high, most of all in the magnets Fe and FeSn, at 1.7 and 2.6 times the measured."}, "notes": ["BoltzTraP2 interpolated the bands from 280 irreducible k-points. The sums over the Fermi surface are at 300 K, without spin–orbit coupling. The plasma frequency is Drude's, unscreened. All electrons are taken to have one mean free path λ, which isn't calculated. Correlations that make electrons heavier are left out."], "structure": {"cell": {"a": 4.417, "c": 14.714}, "sites": [["Ca", "3a", 0, 0, 0], ["Mg", "3b", 0, 0, 0.5], ["Cu", "6c", 0, 0, 0.1946]], "relaxed_in": "r²SCAN", "starting_structure": "a calculated one from the Alexandria database"}, "values": {"plasma_frequency_eV": 6.29, "rms_fermi_velocity_1e5_m_per_s": 8.44, "resistivity_times_mean_free_path_1e-16_ohm_m2": 11.0, "lowest_plasma_frequency_eV": 4.57, "highest_plasma_frequency_eV": 6.99, "resistivity_times_mean_free_path_along_best_axis_1e-16_ohm_m2": 9.08, "resistivity_times_mean_free_path_along_worst_axis_1e-16_ohm_m2": 19.2}, "ground_state": {"method": "r²SCAN", "program": "dft", "energy_above_hull_meV_per_atom": 69, "magnetic_order": "none"}, "notes_on_the_results": {"notes": ["The plasma frequency is 6.99 eV in the ab plane and 4.57 along c, with a root mean square of 6.29. On their own k-mesh, these sums have 0.44 states per eV and atom at the Fermi level.", "The resistivity times λ is 9.08 × 10⁻¹⁶ Ω m² in the ab plane and 19.2 along c, with a harmonic mean of 11.0.", "The remaining notes are on the crystal's structure and ground state.", "Another structure of this formula, one from Alexandria in space group Pnma, lies 17 meV per atom below the crystal."]}, "run_times": {"this_property": ["r²SCAN single point with band energies, 3 runs (4 atoms, 675 k-points): from 15 s (bands at 111 k-points) to 28 s (bands at 320 k-points) on 4 vCPUs (Intel Xeon), summing to 68 s.", "BoltzTraP2, band interpolation and Boltzmann transport, 2 runs (4 atoms, 4 bands): 7 s (111 irreducible k-points) and 8 s (280 irreducible k-points) on 4 vCPUs (Intel Xeon).", "Together these used 5.5 vCPU-minutes."]}}